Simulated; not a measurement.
{"formula": "Dy2O3", "space_group": "C2/m", "property": "point defect", "of": {"defect": "Zr on Dy's site", "site": ["Dy", "4i", 0.4669, 0, 0.1869]}, "method": {"name": "HSE06 supercell at one k-point, with the atoms held where r²SCAN left them after a search in PBEsol, and corrected for its size", "program": "VASP 6.6.1, with our DFT code for the band gap and the permittivities, and pydefect 0.10.1 for the correction", "known_error": "Twenty donors' levels were 0.13 eV from measured ones on average, but the eight deeper than 0.1 eV were 0.3 off and the worst 1.2."}, "notes": ["Where Zr has a partly filled d or f shell, its levels are less sure, since its structures and spins are r²SCAN's, and a hybrid too can misplace such a shell.", "Only the nearest neighbours are listed, so longer bonds may be left out.", "The remaining notes are on the crystal's structure and ground state.", "Dy is calculated as trivalent, with its 4f electrons held in the core, so their moment and levels are left out. Its PAW file is pslibrary's, regenerated with an added f projector that was set by agreement with VASP.", "The gap in r²SCAN is usually too narrow, but the 4f levels that are left out, above all Pr's and Tb's, can really lie inside a wide gap, and make the real one narrower still."], "caution": "Some of these results are doubtful; see the notes after them.", "values": {"host_band_gap_eV": 5.56, "stable_charges": [1, 0], "further_charges_may_be_stable": true, "transition_levels": [{"charges": "+1/0", "above_valence_band_eV": null, "below_conduction_band_eV": null}]}, "structure": {"cell": {"a": 13.91, "b": 3.486, "c": 8.596, "beta": 100.07}, "sites": [["Dy", "4i", 0.135, 0, 0.487], ["Dy", "4i", 0.1907, 0, 0.1373], ["Dy", "4i", 0.4669, 0, 0.1869], ["O", "2a", 0, 0, 0], ["O", "4i", 0.0287, 0, 0.6564], ["O", "4i", 0.2941, 0, 0.3764], ["O", "4i", 0.3251, 0, 0.0299], ["O", "4i", 0.3721, 0, 0.7175]], "relaxed_in": "r²SCAN", "starting_structure": "a calculated one from the Open Quantum Materials Database"}, "ground_state": {"method": "r²SCAN", "program": "our DFT code", "energy_above_hull_meV_per_atom": 27, "magnetic_order_without_4f_moments": "none"}, "notes_on_the_results": {"notes": ["Charges from +1 to −1 were calculated, in a supercell of 75 atoms whose images lie 10.2 Å apart. There, at one mean-value k-point, away from Γ, VASP relaxed ten defect structures with PBEsol, and then, with r²SCAN, the best at each charge that the defect held. A relaxation stops, often at its first step in the second functional, once it is predicted to gain under 4 meV more in the first or 8 meV in the second, and that gain is counted. One that runs out of steps may have up to 50 meV left. The size correction (after Kumagai and Oba) uses a static permittivity of 18 to 28 by axis. Of three sites it is on the one that is lowest at a charge of +1, by 0.26 and 0.36 eV in PBEsol. Its other charges were started only there, and on another site its levels may differ.", "VASP then ran HSE06 on three of the defect's structures and on the perfect cell, with the atoms held. Those are the states that were stable in r²SCAN or might become so, and the hybrid hasn't tested any other charge. The valence-band top is the perfect cell's highest level, moved by r²SCAN's step from its k-point to the true top, and the gap of 5.6 eV is HSE06's by our DFT code. The 4f electrons of Dy are held in the core, so any band edge, level or trapping that they would bring is left out.", "As the Fermi level rises through the gap, the defect's charge goes from +1 to 0. (+1/0) isn't settled: at a charge of 0, the study in r²SCAN, with self-interaction taken out, traps its electron, and the hybrid binds it less than that study does, and by under 0.6 eV if at all, on a structure from that study. It isn't known whether the defect can turn negative.", "Counting from the valence-band top, the study from r²SCAN's energies, in the same gap, has (+1/0) at 4.53 eV. That study's energy at a charge of 0 isn't plain r²SCAN's, whose self-interaction tends to spread a carrier. The trapped electron's energy is taken from its orbital, as calculated in the same structure without that carrier. Not all of that study's levels are settled.", "At a charge of +1, it has 6 O at 2.06 to 2.29 Å, where Dy had 6 O at 2.19 to 2.47 Å.", "With self-interaction taken out, the study in r²SCAN traps an electron 1.03 eV from the conduction-band bottom, at a charge of 0. Methods can differ by half an eV or more on such a carrier, even on one structure.", "These further numbers aren't settled. A state at a charge of 0 isn't counted, since a carrier is bound less than in r²SCAN with its self-interaction taken out. If it is counted, then by HSE06's own states, at +1 and 0, (+1/0) lies 0.57 eV below the conduction-band bottom.", "No starting structure put a second electron into the first one's distortion, so a state with two may lie lower than any here, which would deepen its level or add one.", "HSE06 often makes so wide a gap too narrow, by a few tenths of an eV or, in the widest, by over 2 eV, so levels may lie further from one edge or both than is given, and one just inside the true gap may be missed.", "The remaining notes are on the crystal's structure and ground state.", "The crystal lies 27 meV per atom above another structure of this formula, one from the Materials Project in space group Ia-3."]}, "run_times": {"this_property": ["Our DFT code, r²SCAN single point (15 atoms, 60 k-points): 9 s on 4 vCPUs (AMD EPYC).", "Our DFT code, HSE06 single point with band energies (15 atoms, 36 k-points, bands at 4 k-points): 94 s on 16 vCPUs (AMD EPYC).", "Our DFT code, r²SCAN single point with band energies (15 atoms, 108 k-points, bands at 4 k-points): 11 s on 4 vCPUs (AMD EPYC).", "Our DFT code, r²SCAN DFPT Γ-point phonons, permittivity and Born charges with their ground state (15 atoms, 60 k-points, 80-point k-mesh for the field's response in a reduced basis, 192-point k-mesh for the sum of the electric susceptibility): 12 min on 16 vCPUs (Intel Xeon).", "pydefect, finite-size charge corrections, 18 runs: 2 to 5 s each on 4 vCPUs, summing to 48 s.", "Its runs, timed or not, include those on the perfect crystal, and the semilocal search for the defect's structures."]}}